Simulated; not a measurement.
{"title": "The residual resistivity of TaC (rock salt) with N on sites of C, 2.9 for each 100 of all its sites, which is 6% of its C sites", "composition, at.%": {"Ta": 50.0, "C": 47.1, "N": 2.9}, "the perfect crystal": "TaC (rock salt), Fm-3m (225)", "series": ["The residual resistivity of TaC (rock salt) with N on sites of C", "The residual resistivity of TaC (rock salt) with defects, about 3 for each 100 of all the crystal's sites", "The residual resistivity of carbides with N on sites of C, about 3 for each 100 of all the crystal's sites"], "method": "The Kubo–Greenwood formula, summed by our own script on the levels and velocities of plane-wave PAW DFT in VASP 6.6.1, in r²SCAN, PBEsol and LDA, all on structures that PBEsol relaxed at 520 eV on 2×2×2 k-points. Each method has one self-consistent run on each cell, on 8 other inequivalent k-points, at 400 eV, with a Gaussian smearing of 0.1 eV and the PBE PAW datasets C, N and Ta. The runs have no spin, and no moments were tried. A periodic cell conducts perfectly by itself, so each one's conductivity, as a mean over directions, was summed with an added scattering rate η of 0.1 to 0.5 eV (a Lorentzian's half width), and fitted to 1/(ρ + aη) + cη. The result is the cells' mean ρ, and the extrapolation is our own. The atoms are at rest, so it leaves out phonons, as well as grain boundaries, surfaces, spin–orbit coupling and localisation beyond the cell.", "structures found by": "Three supercells of different shapes each had 104 Ta and 104 C sites. In each, 6 random C atoms were replaced by N. Each cell was shaken and relaxed on the learned potential PET-MAD, and PBEsol then relaxed its atoms and its cell. The disorder is frozen in, and wasn't annealed. We didn't calculate whether the crystal would hold so much, or would hold it in this form, so a real film may instead have other defects, clusters or a second phase.", "our tests": "We compared about 680 of our results with about 3 defects for each 100 sites, in PBEsol, with the dilute limit by another method and program, which they needn't match exactly. In hosts with ample carriers, about 530 defects with no spin gave a median of 0.99 times that limit, with four fifths between 0.78 and 1.22 times, and all between 0.3 and 2.5. Another 70 weak scatterers, whose limit is under 5 µΩ·cm, gave 0.8 to 2.3 times, and 34 that were run with spin 0.2 to 1.9. In semimetals and other hosts with few carriers, 46 gave 0.1 to 3.3 times. That leaves out the cases that we call unresolved and ten whose guests lay in another place, and no larger amount was compared. The functionals share these errors, so their spread is no bound on them.", "lab check": "This method narrowly passed its lab check on crystals. r²SCAN (or PBEsol, for three with moments) was off by a factor of 1.32 on average, where our limit for passing is 1.35, against the measured residual resistivities of 21 crystals with 2 to 26% of vacancies or solutes. It gave 0.6 to 1.3 times the measured value, but 3.5 times for one nitride whose perfect crystal is unstable. It put in the right order all ten pairs that differ only in amount, and whose measured values differ by over 20%. None had interstitials or exchanged atoms, and none was of NiAl, TiN, Ru, Mo, Rh or Ir.", "doubts": ["Some of these results are doubtful; see the notes after them."], "results": {"r²SCAN": {"the residual resistivity, in µΩ·cm": 8.0, "the same from each cell alone, µΩ·cm": [6.1, 8.7, 9.3], "the same from η of 0.2 to 0.6 eV, µΩ·cm": 10.0, "the same for the perfect crystal, which should give zero, µΩ·cm": 0.1, "states at the Fermi level, per eV and atom": 0.31, "the perfect crystal's states there": 0.31}, "PBEsol": {"the residual resistivity, in µΩ·cm": 7.8, "the same from each cell alone, µΩ·cm": [5.8, 8.8, 8.7], "the same from η of 0.2 to 0.6 eV, µΩ·cm": 9.5, "the same for the perfect crystal, which should give zero, µΩ·cm": 0.1, "states at the Fermi level, per eV and atom": 0.32, "the perfect crystal's states there": 0.32}, "LDA": {"the residual resistivity, in µΩ·cm": 7.8, "the same from each cell alone, µΩ·cm": [5.9, 8.6, 8.9], "the same from η of 0.2 to 0.6 eV, µΩ·cm": 9.6, "the same for the perfect crystal, which should give zero, µΩ·cm": 0.1, "states at the Fermi level, per eV and atom": 0.33, "the perfect crystal's states there": 0.32}}, "the methods' range, as % of their mean": 3, "the resistivity over the number of defects for each 100 of all the sites, µΩ·cm": {"r²SCAN": 2.8, "PBEsol": 2.7, "LDA": 2.7}, "each element's rough share of the states at the Fermi level within the atoms' spheres, in r²SCAN, %": {"Ta": 85, "C": 14, "N": 1}, "the relaxed cells, in PBEsol": {"density, g/cm³": 14.7, "the perfect crystal's density, g/cm³": 14.6, "swelling over the perfect crystal with as many sites, % by volume (unsure by 0.5 points or more)": -0.2, "the largest principal strain of any cell against the perfect crystal, at equal volumes, % (unsure by up to 2 points)": 0.2, "rms move of the atoms from their sites, Å": 0.02, "shortest and typical distance from an atom of the first element to the nearest of the second, Å": {"N–N": [3.11, 4.72], "N–C": [3.11, 3.12], "N–Ta": [2.21, 2.25], "C–C": [3.11, 3.13], "C–Ta": [2.15, 2.21], "Ta–Ta": [3.05, 3.1]}}, "the first cell": {"vectors, Å": [[6.666, -8.882, 6.666], [-11.086, -6.649, -0.006], [4.438, -6.663, -11.105]], "atoms, Å": [["C", -2.2, -17.75, -4.44], ["C", -2.22, -8.88, -8.89], ["C", 6.67, -15.54, -2.22], ["C", 8.88, -13.33, -2.22], ["C", 0.02, -17.75, -2.24], ["C", 2.23, -11.1, -6.66], ["C", 4.44, -8.88, -6.67], ["C", -4.42, -13.3, -6.67], ["C", 2.22, -13.32, -4.44], ["C", 4.45, -11.1, -4.44], ["C", -4.42, -15.54, -4.44], ["C", 2.23, -15.54, -2.23], ["C", 4.44, -13.32, -2.22], ["C", 6.66, -11.1, -2.22], ["C", -2.2, -15.54, -2.23], ["C", -4.43, -8.88, -6.66], ["C", 4.45, -15.53, 0.0], ["C", 6.68, -13.32, 0.01], ["C", -2.2, -17.76, 0.0], ["C", 0.0, -8.89, -6.66], ["C", 2.22, -6.66, -6.66], ["C", -6.66, -11.09, -6.66], ["C", -2.2, -13.31, -4.45], ["C", -0.01, -11.1, -4.45], ["C", 2.23, -8.88, -4.44], ["C", 4.44, -6.66, -4.44], ["C", -4.42, -11.09, -4.45], ["C", 0.02, -13.32, -2.22], ["C", 2.23, -11.1, -2.21], ["C", 4.44, -8.88, -2.21], ["C", -4.43, -13.31, -2.22], ["C", 0.02, -15.53, 0.0], ["C", 4.44, -11.11, 0.0], ["C", -4.43, -15.53, 0.0], ["C", -4.43, -6.65, -4.45], ["C", 4.44, -13.32, 2.22], ["C", 6.67, -11.11, 2.23], ["C", -2.21, -15.54, 2.22], ["C", -2.21, -8.88, -4.45], ["C", 0.01, -6.66, -4.44], ["C", -6.66, -8.88, -4.45], ["C", -2.21, -11.09, -2.22], ["C", 0.0, -8.88, -2.22], ["C", 2.23, -6.66, -2.22], ["C", -6.65, -11.1, -2.22], ["C", -2.21, -13.32, 0.0], ["C", 0.02, -11.1, 0.0], ["C", 2.23, -8.88, 0.0], ["C", -4.43, -11.1, 0.0], ["C", 0.03, -13.32, 2.22], ["C", 2.23, -11.1, 2.21], ["C", 4.45, -8.87, 2.22], ["C", -4.43, -13.31, 2.21], ["C", -6.65, -6.66, -2.23], ["C", 2.23, -13.32, 4.44], ["C", 4.45, -11.1, 4.44], ["C", -4.42, -15.53, 4.44], ["C", -4.43, -8.87, -2.22], ["C", -2.21, -6.66, -2.22], ["C", 0.01, -4.44, -2.23], ["C", -8.87, -8.87, -2.23], ["C", -2.21, -8.87, 0.0], ["C", 0.0, -6.66, 0.0], ["C", 2.23, -4.44, 0.0], ["C", -6.65, -8.87, 0.0], ["C", -2.21, -11.1, 2.22], ["C", 0.01, -8.88, 2.22], ["C", 2.23, -6.66, 2.22], ["C", -6.64, -11.1, 2.21], ["C", -2.21, -13.31, 4.45], ["C", 0.0, -11.09, 4.45], ["C", 2.23, -8.88, 4.44], ["C", 4.44, -6.66, 4.45], ["C", 0.02, -17.75, -6.65], ["C", -6.66, -4.44, -0.01], ["C", 6.67, -17.76, -4.44], ["C", 8.88, -15.55, -4.44], ["C", 0.02, -19.97, -4.45], ["C", -4.42, -6.66, 0.0], ["C", -2.21, -4.44, 0.0], ["C", 0.0, -2.21, 0.0], ["C", -8.87, -6.65, 0.0], ["C", -4.43, -8.87, 2.22], ["C", -2.21, -6.65, 2.22], ["C", 0.0, -4.44, 2.22], ["C", -4.43, -15.53, -8.89], ["C", 2.22, -15.55, -6.65], ["C", 4.45, -13.32, -6.66], ["C", 6.65, -11.1, -6.67], ["C", -2.2, -15.54, -6.66], ["C", 4.45, -15.55, -4.44], ["C", 6.66, -13.32, -4.44], ["C", -2.21, -13.31, -8.88], ["C", 0.0, -11.1, -8.89], ["C", 2.22, -8.88, -8.89], ["C", 4.44, -6.66, -8.88], ["C", -4.42, -11.09, -8.89], ["C", 0.0, -13.32, -6.66], ["N", 0.02, -15.55, -4.44], ["N", -2.21, -11.1, -6.67], ["N", 2.22, -13.32, 0.0], ["N", 2.22, -4.44, -4.44], ["N", 4.45, -6.66, 0.0], ["N", 2.22, -17.75, -4.44], ["Ta", 6.67, -13.32, -6.67], ["Ta", 2.23, -20.01, -4.43], ["Ta", 4.49, -17.76, -4.44], ["Ta", 6.65, -15.53, -4.44], ["Ta", 8.89, -13.33, -4.44], ["Ta", 0.0, -13.31, -8.88], ["Ta", 2.22, -11.1, -8.89], ["Ta", 4.44, -8.88, -8.89], ["Ta", -2.2, -17.74, -6.67], ["Ta", 0.01, -15.53, -6.71], ["Ta", 2.22, -13.33, -6.65], ["Ta", 4.42, -11.1, -6.66], ["Ta", -0.04, -17.81, -4.45], ["Ta", 2.28, -15.49, -4.44], ["Ta", 4.43, -13.32, -4.44], ["Ta", 6.69, -11.11, -4.44], ["Ta", 0.02, -19.97, -2.22], ["Ta", 2.23, -17.75, -2.19], ["Ta", 4.43, -15.54, -2.22], ["Ta", 6.66, -13.32, -2.21], ["Ta", -4.43, -13.3, -8.89], ["Ta", -2.21, -11.09, -8.93], ["Ta", 0.0, -8.89, -8.88], ["Ta", 2.23, -6.66, -8.88], ["Ta", -4.42, -15.53, -6.66], ["Ta", -2.2, -13.36, -6.66], ["Ta", 0.06, -11.1, -6.67], ["Ta", 2.22, -8.87, -6.67], ["Ta", 4.44, -6.66, -6.65], ["Ta", -2.25, -15.52, -4.45], ["Ta", 0.01, -13.28, -4.45], ["Ta", 2.22, -11.1, -4.44], ["Ta", 4.46, -8.88, -4.44], ["Ta", -2.2, -17.75, -2.22], ["Ta", 0.03, -15.53, -2.18], ["Ta", 2.22, -13.33, -2.27], ["Ta", 4.44, -11.1, -2.22], ["Ta", 0.02, -17.76, -0.01], ["Ta", 2.23, -15.58, -0.02], ["Ta", 4.49, -13.32, 0.0], ["Ta", 6.66, -11.1, 0.01], ["Ta", -4.48, -11.08, -6.68], ["Ta", -2.21, -8.83, -6.67], ["Ta", 0.0, -6.66, -6.66], ["Ta", 2.22, -4.44, -6.71], ["Ta", -4.43, -13.31, -4.44], ["Ta", -2.23, -11.1, -4.4], ["Ta", 0.0, -8.89, -4.45], ["Ta", 2.22, -6.7, -4.44], ["Ta", -4.43, -15.53, -2.22], ["Ta", -2.2, -13.32, -2.24], ["Ta", 0.02, -11.11, -2.22], ["Ta", 2.23, -8.87, -2.22], ["Ta", 4.43, -6.65, -2.27], ["Ta", -2.2, -15.55, -0.01], ["Ta", -0.06, -13.31, 0.0], ["Ta", 2.23, -11.06, 0.0], ["Ta", 4.44, -8.93, 0.01], ["Ta", -2.2, -17.71, 2.22], ["Ta", 0.02, -15.53, 2.2], ["Ta", 2.25, -13.32, 2.26], ["Ta", 4.45, -11.1, 2.21], ["Ta", -6.6, -11.09, -4.43], ["Ta", -4.43, -8.87, -4.45], ["Ta", -2.21, -6.66, -4.44], ["Ta", -0.05, -4.44, -4.45], ["Ta", -4.44, -11.1, -2.23], ["Ta", -2.21, -8.87, -2.23], ["Ta", 0.02, -6.64, -2.23], ["Ta", 2.23, -4.45, -2.17], ["Ta", -4.36, -13.31, 0.0], ["Ta", -2.21, -11.09, 0.0], ["Ta", 0.01, -8.89, 0.0], ["Ta", 2.19, -6.67, 0.0], ["Ta", -4.43, -15.53, 2.21], ["Ta", -2.2, -13.33, 2.23], ["Ta", 0.01, -11.1, 2.22], ["Ta", 2.23, -8.88, 2.22], ["Ta", 4.43, -6.66, 2.27], ["Ta", -2.2, -15.53, 4.44], ["Ta", 0.01, -13.31, 4.46], ["Ta", 2.22, -11.1, 4.43], ["Ta", 4.45, -8.88, 4.43], ["Ta", -6.65, -8.89, -2.23], ["Ta", -4.44, -6.66, -2.23], ["Ta", -2.21, -4.44, -2.23], ["Ta", 0.01, -2.23, -2.22], ["Ta", -6.65, -11.05, -0.02], ["Ta", -4.43, -8.88, 0.01], ["Ta", -2.2, -6.65, -0.01], ["Ta", 0.01, -4.44, 0.0], ["Ta", -4.43, -11.1, 2.23], ["Ta", -2.21, -8.88, 2.23], ["Ta", 0.02, -6.65, 2.22], ["Ta", 2.23, -4.45, 2.21], ["Ta", -4.42, -13.3, 4.43], ["Ta", -2.21, -11.09, 4.4], ["Ta", 0.0, -8.89, 4.44], ["Ta", -8.87, -8.86, -0.01], ["Ta", -6.64, -6.66, 0.0], ["Ta", -4.44, -4.44, -0.01], ["Ta", -2.23, -2.22, 0.01], ["Ta", 0.01, -22.17, -4.44], ["Ta", -6.65, -8.88, 2.23]]}, "notes_on_the_results": {"doubts": ["In r²SCAN, PBEsol and LDA a higher range of η moves the value by over 20%."]}, "run_times": ["relaxations with the learned potential PET-MAD, and not DFT, 4 runs (208 atoms): 21 to 41 s each on 4 vCPUs (AMD EPYC, Intel Xeon).", "PBEsol relaxation, in VASP, 4 runs (208 atoms): 468 to 1,616 s each on 32 vCPUs (AMD EPYC, Intel Xeon).", "r²SCAN single point with optical matrix elements, in VASP, 6 runs (208 atoms): 1,004 to 3,270 s each on 32 vCPUs (AMD EPYC, Intel Xeon).", "PBEsol single point with optical matrix elements, in VASP, 6 runs (208 atoms): 736 to 1,303 s each on 32 vCPUs (AMD EPYC).", "LDA single point with optical matrix elements, in VASP, 6 runs (208 atoms): 655 to 1,334 s each on 32 vCPUs (AMD EPYC)."]}